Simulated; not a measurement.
{"formula": "Cs3MgSn2Cl9", "space_group": "P-3m1", "property": "effective masses", "method": {"name": "r²SCAN+rVV10 without spin–orbit coupling or phonons, as the bare bands' conductivity masses, averaged over each edge's carriers at 300 K", "program": "The DFT code and BoltzTraP2 26.3.1", "known_error": "In our tests against HSE06 with spin–orbit coupling, r²SCAN's mean masses were 8% off for the electrons of 12 semiconductors and 13% off for the holes of nine, which were mostly too light."}, "notes": ["A carrier's mass is the harmonic mean over directions.", "The distance to the next band is the least at one k-point, among the states within 0.1 eV of the edge.", "Spin–orbit coupling on its heavy atoms can change the masses markedly.", "Coordinates of k are in the reciprocal axes of the conventional cell.", "The remaining notes are on the crystal's structure and ground state.", "The gap of a halide in r²SCAN+rVV10 is typically 25 to 35% too narrow, by our tests."], "values": {"electron_mass_mₑ": 0.5, "electron_masses_by_direction_mₑ": {"in the ab plane": 0.4, "along c": 1.0}, "electron_density_of_states_mass_mₑ": 0.52, "effective_density_of_conduction_states_at_300_K_per_cm3": 9.3e+18, "conduction_bottom_at": "Γ", "distance_to_the_next_conduction_band_eV": 0.35, "hole_mass_mₑ": 1.1, "hole_masses_by_direction_mₑ": {"in the ab plane": 2.2, "along c": 0.56}, "hole_density_of_states_mass_mₑ": 2.9, "effective_density_of_valence_states_at_300_K_per_cm3": 1.3e+20, "valence_top_at": "near k = (0, 0.14, 0.03)", "distance_to_the_next_valence_band_eV": 1.46}, "structure": {"cell": {"a": 7.585, "c": 9.258}, "sites": [["Cs", "1a", 0, 0, 0], ["Cs", "2d", "1/3", "2/3", 0.3389], ["Mg", "1b", 0, 0, 0.5], ["Sn", "2d", "1/3", "2/3", 0.8212], ["Cl", "3e", 0.5, 0, 0], ["Cl", "6i", 0.1549, 0.8451, 0.6559]], "relaxed_in": "r²SCAN+rVV10", "starting_structure": "a calculated one from the Alexandria database"}, "ground_state": {"method": "r²SCAN+rVV10", "program": "dft", "energy_above_hull_meV_per_atom": 23, "magnetic_order": "none"}, "run_times": {"this_property": ["r²SCAN+rVV10 single point with band energies, 5 runs (15 atoms, 18 k-points): from 5 s (bands at 24 k-points) to 37 s (bands at 320 k-points) on 16 vCPUs, summing to 1.8 min.", "r²SCAN+rVV10 single point with band energies, 2 runs (15 atoms, 18 k-points): 10 s (bands at 1 k-point) and 11 s (bands at 8 k-points) on 4 vCPUs (Intel Xeon).", "BoltzTraP2, band interpolation and Boltzmann transport (15 atoms, 4 bands, 391 irreducible k-points): 10 s on 4 vCPUs (AMD EPYC).", "Together these used 30 vCPU-minutes."]}}